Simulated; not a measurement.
{"formula": "IrZnIn2", "space_group": "P6_3/mmc", "property": "Bader charges", "method": {"name": "r²SCAN, with Bader's analysis of the density", "program": "our DFT code", "known_error": "In our tests on over 100 crystals, our DFT code's and VASP's mean charges of an element differed by 0.01 e in the median, and by about 0.3 e at most, in perchlorates, where our DFT code's match a calculation with all the electrons."}, "notes": ["A Bader charge is not an oxidation state: in a salt it's usually smaller, and in an alloy it also counts how the atoms share the space.", "Our own script averages the atoms' charges, and gives any maximum of the density on a bond between two like atoms of a non-metal or metalloid to those atoms.", "Electrons between the atoms, as in an electride, count as an atom's unless the density has a maximum there.", "The values leave out spin–orbit coupling."], "structure": {"cell": {"a": 4.443, "c": 8.602}, "sites": [["Ir", "2c", "1/3", "2/3", 0.25], ["Zn", "2b", 0, 0, 0.25], ["In", "4f", "1/3", "2/3", 0.5818]], "relaxed_in": "r²SCAN", "starting_structure": "a calculated one from the Alexandria database"}, "values": {"mean_charges_e": {"Ir": -1.39, "Zn": 0.33, "In": 0.53}, "mean_basin_volumes_Å3": {"Ir": 22.9, "Zn": 14.2, "In": 18.2}}, "ground_state": {"method": "r²SCAN", "program": "our DFT code", "energy_above_hull_meV_per_atom": 54, "magnetic_order": "none"}, "run_times": {"this_property": ["Our DFT code, r²SCAN single point with Bader charges (8 atoms, 726 k-points): 18 s on 4 vCPUs (AMD EPYC)."]}}